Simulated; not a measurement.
{"formula": "BP", "space_group": "R-3m", "property": "infrared spectrum", "method": {"name": "r²SCAN, from the harmonic vibrations at Γ and the Born charges", "program": "dft", "known_error": "In our tests of r²SCAN on 200 measured infrared and Raman lines of 41 crystals, half of the frequencies were within 1.6% and nine in ten within 7%, soft ones worst, but no intensity was compared with a measurement."}, "notes": ["By symmetry, the optical modes are 2A1g + 2Eg, seen in Raman spectra alone; and A2u + Eu, seen in infrared spectra alone.", "Only a few kinds of bond are examined in naming a mode's motion, so it may also stretch others.", "The lines are at their harmonic, transverse frequencies. Stability away from Γ wasn't calculated. Intensities are areas, averaged over directions and for a mole of the formula as it's written. A relative one has the largest as 100, and is null where symmetry forbids the line. Brackets give the direction of the field that is absorbed. Only the main shares of the kinetic energy are given."], "values": {"infrared_active_lines": 2, "strongest_line_cm-1": 634, "its_intensity_km_per_mol": 109, "total_intensity_km_per_mol": 135, "highest_polar_longitudinal_frequency_cm-1": 767, "lines": [{"frequency_cm-1": 211, "symmetry": "Eg", "relative_intensity": null, "raman_active": true, "kinetic_energy": "P 78%, B 22%"}, {"frequency_cm-1": 524, "symmetry": "A1g", "relative_intensity": null, "raman_active": true, "kinetic_energy": "P 96%"}, {"frequency_cm-1": 634, "symmetry": "A2u (∥ c)", "relative_intensity": 100, "raman_active": false, "kinetic_energy": "B 74%, P 26%"}, {"frequency_cm-1": 765, "symmetry": "Eu (⊥ c)", "relative_intensity": 23, "raman_active": false, "kinetic_energy": "B 74%, P 26%"}, {"frequency_cm-1": 831, "symmetry": "Eg", "relative_intensity": null, "raman_active": true, "kinetic_energy": "B 78%, P 22%"}, {"frequency_cm-1": 842, "symmetry": "A1g", "relative_intensity": null, "raman_active": true, "kinetic_energy": "B 96%", "motion": "stretches B–B"}]}, "measured": ["Measured on BP (F-43m): zone-centre LO phonon 25 THz, or 834 cm⁻¹.", "Measured on BP (zincblende, F-43m): zone-centre LO phonon 828.9 cm⁻¹ (298 K, Raman scattering).", "Measured on BP (F-43m): zone-centre LO phonon 25 THz."], "structure": {"cell": {"a": 3.213, "c": 15.731}, "sites": [["B", "6c", 0, 0, 0.0564], ["P", "6c", 0, 0, 0.43]], "relaxed_in": "r²SCAN", "starting_structure": "a calculated one from the Alexandria database"}, "ground_state": {"method": "r²SCAN", "program": "dft", "energy_above_hull_meV_per_atom": 107, "magnetic_order": "none"}, "notes_on_the_results": {"notes": ["The Born charges, as means over directions and each element's atoms, are −0.53 for B and 0.53 for P. A line's dipole needn't follow from the mean Born charges, since their principal values run from −0.95 to −0.32 for B and from 0.32 to 0.95 for P.", "The remaining notes are on the crystal's structure and ground state.", "The crystal lies 107 meV per atom above another structure of this formula, a measured one (COD 9008835) in space group F-43m.", "At its size, the gap in r²SCAN is typically 20 to 40% too narrow, by our tests, and can be under half the real one."]}, "run_times": {"this_property": ["r²SCAN DFPT Γ-point phonons, permittivity and Born charges with their ground state (4 atoms, 338 k-points, further k-points of its own for the field's response): 21 s on 4 vCPUs (Intel Xeon)."]}}